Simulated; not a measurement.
{"formula": "In3GaSn", "space_group": "P2_1/m", "property": "relaxed structure and formation energy", "method": {"name": "r²SCAN", "program": "dft", "known_error": "On alloys and other crystals with few anions or none in our tests, it missed measured formation enthalpies by 0.05 eV per atom and volumes by 1.5% on average. Its competing phases and elements may have used any of our builds. Put on one zero, their energies agreed within 0.13 meV per atom in nine of ten, but about one magnetic run in fifty ended in another state."}, "notes": ["The hull is built from a list of measured and predicted phases of these elements, in the same method. Most of those were relaxed by a learned potential and then loosely by DFT, which in a few left the potential's cell as it was.", "The states at the Fermi level are averaged over about 0.1 eV.", "A label such as In1 counts that element's sites, in the structure's order.", "The formation energy is relative to tetragonal In, α-Ga and grey Sn.", "Our list of phases has no other structure of this formula, so none was compared.", "r²SCAN puts grey tin, the reference for Sn, about 0.1 eV per atom too far below white tin, the metal (against the real difference in Mehl et al., arXiv:2010.07168). So a metal's formation energy can be about 0.1 eV too high for each Sn atom, as our fit to measured intermetallics also finds, with a wide scatter. That changes its energy above the hull only where elemental Sn is a competing phase."], "caution": "Some of these results are doubtful; see the notes after them.", "values": {"formation_energy_eV_per_atom": 0.075, "energy_above_hull_meV_per_atom": 87, "cohesive_energy_eV_per_atom": 2.58, "band_gap_eV": 0.0, "states_at_fermi_level_per_eV_per_atom": 0.38, "unenhanced_sommerfeld_coefficient_mJ_per_K2_per_mol_of_atoms": 0.91, "density_g_per_cm3": 6.97, "volume_Å3_per_atom": 25.39, "magnetic_order": "none", "formation_energy_with_spin_orbit_eV_per_atom": 0.076, "band_gap_with_spin_orbit_eV": 0.0, "states_at_fermi_level_with_spin_orbit_per_eV_per_atom": 0.38, "dimensions_of_bonding": 3, "is_polar": false, "nearest_neighbours_Å": {"In–Ga": 2.87, "Ga–Sn": 2.94}, "neighbours": {"In1": "4 Ga (1 at 2.87, 1 at 2.89 and 2 at 3.37 Å, the nearest two 95° apart) and 6 In (2 at 3.29, 2 at 3.31 and 2 at 3.63 Å)", "In2": "2 Ga at 3.01 and 3.03 Å, 5 In at 3.07 to 3.63 Å and 4 Sn at 3.24 to 3.44 Å", "Ga": "8 In at 2.87 to 3.37 Å and 1 Sn at 2.94 Å", "Sn": "1 Ga at 2.94 Å, 8 In at 3.24 to 3.44 Å and 2 Sn at 3.32 Å"}, "lowest_mixture_of_other_formulas": [{"formula": "In", "space_group": "Cmce", "share_of_atoms": 0.6, "formation_energy_eV_per_atom": -0.019, "lies_below_the_elements_reference": true, "structure_is_by_analogy": true}, {"formula": "Ga", "share_of_atoms": 0.2}, {"formula": "Sn", "share_of_atoms": 0.2}], "energy_above_that_mixture_meV_per_atom": 87}, "structure": {"cell": {"a": 4.265, "b": 6.572, "c": 9.288, "beta": 102.75}, "sites": [["In", "2e", 0.2176, 0.25, 0.4347], ["In", "4f", 0.3922, -0.0163, 0.7853], ["Ga", "2e", 0.8239, 0.25, 0.6489], ["Sn", "2e", 0.9834, 0.25, 0.9738]], "relaxed_in": "r²SCAN", "before_relaxation": {"source": "a calculated one from the Alexandria database", "space_group": "P2_1/m", "cell": {"a": 5.006, "b": 6.771, "c": 7.95, "beta": 105.94}, "sites": [["In", "2e", 0.1946, 0.25, 0.4022], ["In", "4f", 0.3978, 0.0003, 0.7865], ["Ga", "2e", 0.7931, 0.25, 0.6065], ["Sn", "2e", 0.9948, 0.25, 0.9899]]}}, "notes_on_the_results": {"notes": ["DFT reaches this structure both by itself and after a learned potential has taken the relaxation's first steps. No distortion of lower symmetry was looked for, except any that an order of spins or orbitals brings, so the crystal may be unstable against one.", "The values with spin–orbit coupling rest on a further run, with no atom moved. All the others leave it out. The coupling's change in the states at the Fermi level is only rough, above all near a band's edge, since its tetrahedra aren't corrected for the bands' curvature.", "The crystal's relaxation moved far from the starting structure.", "No moments survive from a start with parallel spins."]}, "run_times": {"relaxation_and_ground_state": ["The learned potential PET-MAD, first guess at the structure, which DFT may not use (10 atoms): 15 s on 4 vCPUs (AMD EPYC).", "r²SCAN single point, 3 runs (10 atoms): from 15 s (126 k-points, light settings) to 28 s (40 k-points, spin-polarised) on 4 vCPUs (Intel Xeon), summing to 60 s.", "r²SCAN single point (10 atoms, 126 k-points, spin-polarised, light settings): 7 s on 16 vCPUs (AMD EPYC).", "r²SCAN relaxation, 8 runs (10 atoms): from 8 s (60 k-points, 7 steps) to 36 s (160 k-points, 9 steps) on 16 vCPUs, summing to 2.5 min.", "r²SCAN single point with band energies (10 atoms, 162 k-points, bands at 273 k-points): 14 s on 16 vCPUs (AMD EPYC).", "r²SCAN single point with density of states (10 atoms, 84 k-points, 672-point k-mesh for the density of states): 7 s on 16 vCPUs (AMD EPYC).", "r²SCAN+SOC single point with density of states (10 atoms, 84 k-points, 672-point k-mesh for the density of states): 31 s on 16 vCPUs (AMD EPYC).", "Together these used 62 vCPU-minutes."]}}